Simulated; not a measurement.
{"formula": "C8H14CaCl2N6O4", "space_group": "P-1", "property": "orbital make-up of the electronic states", "method": {"name": "r²SCAN+rVV10, with Löwdin's projections of the states", "program": "our DFT code", "known_error": "In our tests on 61 crystals, our DFT code and VASP agreed within 0.05 eV on a centre and 1 point on a share nine times in ten, but another choice of orbitals often changes a share by 10 to 60% of itself, and typically moves a centre by 0.1 eV, or by 0.3 for an early metal's d and 0.7 for a metal's p."}, "notes": ["Our DFT code projects the states on free atoms' orbitals, made orthogonal by Löwdin's method, and our own script averages over energy, so counts and shares are approximate.", "A shell's centre is the mean energy of the middle 80% of its filled states, over all its element's atoms, and its marks are the means around their 10% and 90% points. Its count includes its share of the bonds, so a formally empty shell has one too.", "Energies are from the valence-band top, and states are counted down to −12 eV. A shell may have gaps between its marks, so its centre is a mean and needn't be a level. Weight in a distant band can pull a mark far out, and the centre too.", "The shares of the highest filled and the lowest empty state are means over any states that are degenerate with them. Those within 0.3 eV can differ, since a flatter band nearby can outweigh that state.", "The rest of the states lies in shells that aren't named, such as most elements' outer s, or in no orbital, as between the atoms. Most metals' empty p shells aren't projected on, so their neighbours' counts and shares take in part of that weight.", "The empty d shell of Ca is projected on for the shares, and not for the counts.", "The d shell of Ca is wide enough to take in part of the neighbours' states, so its weight in the filled states can be too high.", "The remaining notes are on the crystal's structure and ground state.", "In a crystal of molecules, the gap in r²SCAN+rVV10 was typically 35 to 45% narrower than by G₀W₀ in our tests."], "caution": "Some of these results are doubtful; see the notes after them.", "structure": {"cell": {"a": 9.283, "b": 9.521, "c": 9.548, "alpha": 85.53, "beta": 90.58, "gamma": 62.7}, "sites": [["Ca", "2i", 0.0144, 0.1867, 0.3856], ["C", "2i", 0.2918, 0.8886, 0.4958], ["C", "2i", 0.3317, 0.5048, 0.7703], ["C", "2i", 0.3735, 0.3061, 0.9556], ["C", "2i", 0.4031, 0.2072, 0.6003], ["C", "2i", 0.4151, 0.6342, 0.1158], ["C", "2i", 0.4338, 0.3049, 0.5083], ["C", "2i", 0.4646, 0.9431, 0.3545], ["C", "2i", 0.4684, 0.7279, 0.0286], ["O", "2i", 0.0119, 0.7019, 0.4003], ["O", "2i", -0.0113, 0.1135, 0.1595], ["O", "2i", 0.1534, 0.9329, 0.5444], ["O", "2i", 0.2374, 0.6039, 0.6749], ["N", "2i", 0.2737, 0.4237, 0.8589], ["N", "2i", 0.263, 0.6556, 0.1007], ["N", "2i", 0.3159, 0.9875, 0.4026], ["N", "2i", 0.4152, 0.7415, 0.5374], ["N", "2i", 0.4865, 0.4766, 0.7846], ["N", "2i", 0.4844, 0.0469, 0.2653], ["H", "2i", 0.0349, 0.2307, 0.6879], ["H", "2i", 0.0501, 0.9656, 0.8501], ["H", "2i", 0.0506, 0.5943, 0.3727], ["H", "2i", 0.0619, 0.1024, 0.0834], ["H", "2i", 0.1541, 0.4518, 0.8453], ["H", "2i", 0.1864, 0.731, 0.0221], ["H", "2i", 0.229, 0.5823, 0.1573], ["H", "2i", 0.2825, 0.2406, 0.6355], ["H", "2i", 0.318, 0.2443, 1.0151], ["H", "2i", 0.3427, 0.4216, 0.4669], ["H", "2i", 0.3879, 0.6693, 0.6054], ["H", "2i", 0.3891, 0.1564, 0.2434], ["H", "2i", 0.3847, 0.8225, 0.9541], ["H", "2i", 0.4072, 0.9846, 0.7787], ["Cl", "2i", 0.1234, 0.3911, 0.2471], ["Cl", "2i", 0.16, 0.1107, 0.881]], "relaxed_in": "r²SCAN+rVV10", "starting_structure": "a measured one from the Crystallography Open Database"}, "values": {"filled_shells": {"C 2p": {"electrons_per_atom": 2.4, "centre_eV": -5.54, "lower_mark_eV": -10.0, "upper_mark_eV": -1.2}, "O 2p": {"electrons_per_atom": 4.9, "centre_eV": -3.67, "lower_mark_eV": -7.5, "upper_mark_eV": -1.0}, "N 2p": {"electrons_per_atom": 3.9, "centre_eV": -5.01, "lower_mark_eV": -10.4, "upper_mark_eV": -0.5}, "H 1s": {"electrons_per_atom": 0.5, "centre_eV": -6.78, "lower_mark_eV": -9.9, "upper_mark_eV": -4.2}, "Cl 3p": {"electrons_per_atom": 5.7, "centre_eV": -1.1, "lower_mark_eV": -1.8, "upper_mark_eV": -0.8}}, "shares_within_0.3_eV_of_the_valence_band_top_percent": {"C 2p": 44, "N 2p": 40, "O 2p": 12, "Cl 3p": 3, "the rest": 1}, "shares_within_0.3_eV_of_the_conduction_band_bottom_percent": {"C 2p": 62, "N 2p": 30, "Ca 3d": 1, "the rest": 5}, "shares_of_the_highest_filled_state_percent": {"N 2p": 53, "C 2p": 38, "O 2p": 5, "Cl 3p": 3, "the rest": 1}, "shares_of_the_lowest_empty_state_percent": {"C 2p": 63, "N 2p": 28, "Ca 3d": 1, "O 2p": 1, "H 1s": 1, "the rest": 6}}, "ground_state": {"method": "r²SCAN+rVV10", "program": "our DFT code", "energy_above_hull_meV_per_atom": 106, "magnetic_order": "none"}, "notes_on_the_results": {"notes": ["What a shell has below the lowest energy that is counted, as in the 2s bands of N, O and F, is left out, so its count can be short. That limit may run through a band here, so the marks and centres of N 2p may depend on it.", "The remaining notes are on the crystal's structure and ground state.", "Its volume ends 5% smaller than in the measured structure from which it began. The calculation leaves out thermal and zero-point expansion."]}, "run_times": {"this_property": ["Our DFT code, r²SCAN+rVV10 single point with density of states, 2 runs (70 atoms, 3×3×3 k-mesh, 294-point k-mesh for the density of states): 2.8 to 7.0 min each on 16 vCPUs.", "Of these, the runs added for the analysis of the shells (methods run: r²SCAN+rVV10) used 1.9 vCPU-hours.", "Of these, the runs added for the analysis of the band edges (methods run: r²SCAN+rVV10) used 45 vCPU-minutes.", "A calculation may also rest on runs that weren't added for it."]}}